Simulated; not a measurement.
{"formula": "Sr2MgPd4Ga3", "space_group": "P-4m2", "property": "optical response and colour of a metal", "method": {"name": "r²SCAN", "program": "dft", "known_error": "In our tests on 21 metals, its reflectance near 633 nm missed the measured one by 4 percentage points in the median, but by 19 to 28 in copper, TiN and AuAl₂, and in an earlier test by 38 in VN."}, "notes": ["The spectrum is that of independent particles, without local fields or spin–orbit coupling. The free electrons' damping isn't calculated, but taken as 0.1 eV. The transitions between bands are smeared by 0.1 eV, and their lifetimes, which would smooth peaks and dips, are left out.", "A reflectance is a flat surface's at normal incidence, and the colour is that of its mirror reflection in daylight. They and ε are means over polarisations. The film is free-standing and has that mean ε, and the sunlight is AM1.5G. The sphere is far smaller than the wavelength, and a value for a range is a mean over photon energy.", "The lowest plasmon is taken as the first energy at which ε₁ rises through zero with an ε₂ under 2, or under 5 if that zero is sharp. The strongest peak of energy loss can lie far higher. Over 8 eV ε₁ often grazes zero, so the plasmon can be many eV wide, and another zero could have counted. Its energy hasn't been tested against measurement."], "structure": {"cell": {"a": 4.421, "c": 10.415}, "sites": [["Sr", "2g", 0, 0.5, 0.2605], ["Mg", "1a", 0, 0, 0], ["Pd", "1c", 0.5, 0.5, 0.5], ["Pd", "1d", 0, 0, 0.5], ["Pd", "2g", 0, 0.5, 0.8622], ["Ga", "1b", 0.5, 0.5, 0], ["Ga", "2g", 0, 0.5, 0.6182]], "relaxed_in": "r²SCAN", "starting_structure": "a calculated one from the Alexandria database"}, "values": {"unscreened_plasma_energy_of_free_electrons_eV": 4.9, "least_unscreened_plasma_energy_over_polarisations_eV": 4.43, "polarisation_of_plasmon_and_onset": "across c", "lowest_plasmon_eV": 11.41, "interband_onset_eV": null, "reflectance_percent": {"450 nm": 53, "550 nm": 67, "633 nm": 71, "650 nm": 72}, "permittivity_at_633_nm": {"ε1": -12, "ε2": 10}, "interband_ε2": {"0.5 eV": 81, "0.75 eV": 49, "1 eV": 35, "1.25 eV": 24, "1.5 eV": 18, "2 eV": 9.4, "3 eV": 5.7, "5 eV": 4.7}, "plasmonic_quality_−ε1/ε2_at_633_nm": 1.2, "colour_CIELAB": {"L*": 86, "a*": -2, "b*": 13, "C*": 13}, "sunlight_absorbed_by_an_opaque_piece_percent": 29, "daylight_through_a_10_nm_film_percent": 42, "width_of_hyperbolic_range_eV": 0.0, "absorption_of_a_small_sphere_in_water_um2_per_um3": {"400 to 700 nm": 34, "700 to 1350 nm": 4.2}, "mean_interband_ε2_from_800_to_2500_nm": 37}, "ground_state": {"method": "r²SCAN", "program": "dft", "energy_above_hull_meV_per_atom": 14, "magnetic_order": "none"}, "notes_on_the_results": {"notes": ["The free electrons' plasma energy is 4.90 eV (5.1 across c and 4.4 along c). The plasmon is given for light polarised across c, where the crystal conducts best. That polarisation's ε₁ first rises through zero at 5.75 eV, but with an ε₂ of 3.1 that is too damped to count as a plasmon. With such a loss a zero counts only if its width is under a fifth of its energy, and this one's width is more than that energy. The lowest zero that is sharp, or has little loss, is the plasmon at 11.41 eV.", "For light polarised across c, the ε₂ of the transitions between bands is already over 1 at 0.3 eV, the lowest energy that is looked at, so no onset is given. A clear window, in which it stays under 1 just above the plasmon, is looked for only where the plasmon lies under 5 eV.", "At 633 nm, by axis, ε is −9.9 + 11i across c and −16 + 8.9i along c. Depending on the polarisation, it reflects 67% across c and 80% along c, a contrast of 13 points.", "Between 0.5 and 5 eV, a small sphere of it in water absorbs with its most prominent peak at 2.78 eV, where its cross-section for each volume is 63 μm² per μm³ and ε is −3.4 + 3.0i. The sphere's plasmon needs ε₁ near −3.5 and a small ε₂.", "From 5.75 eV to 6.71 eV, ε₁ is negative for one polarisation and positive for another, and that is the widest of several such stretches. But to count as hyperbolic it has to be larger in size than ε₂ in both, and no such range is 0.05 eV wide. Within that stretch it comes nearest at 6.40 eV, where ε is 0.71 + 3.1i across c and −0.65 + 2.1i along c."]}, "run_times": {"this_property": ["r²SCAN single point with independent-particle optics (10 atoms, 294 k-points, 147-point k-mesh for the optics, 164 bands, k·p interpolation between the k-points): 1.9 min on 4 vCPUs (AMD EPYC)."]}}